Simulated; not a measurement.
{"formula": "FeNi5Pt6", "space_group": "Immm", "property": "magnetocrystalline anisotropy and orbital moments", "method": {"name": "r²SCAN with spin–orbit coupling, in the projected form, by second variation, summed by tetrahedra", "program": "dft", "known_error": "On 20 ferromagnetic metals in our tests, given their measured structures and orders, it had the measured easy direction for 16 and the anisotropy constant within a factor of two for 10, but another order can reverse its sign. r²SCAN has no unique form for spins that can tilt. On 60 random magnets with small cells, in the DFT code but with smearing, older PAW data and coarser k-meshes, the spin–orbit part in its multicollinear form, which we trust less, differed from the projected form's by a median of 21%, and had the other sign for 6. In the projected form, second variation came within 10% of self-consistent runs for 56 of the 58 of those that had both."}, "notes": ["The anisotropy field is 2K/M, the magnetic hardness is √(K/μ₀M²), and the bound on the energy product is for a coercivity as large as that field.", "With so heavy an element, second variation can be a third off a self-consistent result.", "The anisotropy is for 0 K, and includes the dipolar energy. We haven't tested the orbital moments against measurements.", "An element's sites are numbered as they come in the structure.", "The remaining notes are on the crystal's structure and ground state.", "r²SCAN puts the magnetic metals Cr, Fe and Co too low in energy beside many of their compounds, so one that has been made can seem unstable, most of all where that element is among its competing phases.", "r²SCAN can give a metal moments that are too large, or that the real one lacks, and can choose the wrong order."], "structure": {"cell": {"a": 3.839, "b": 7.209, "c": 11.49}, "sites": [["Fe", "2a", 0, 0, 0], ["Ni", "2d", 0.5, 0, 0.5], ["Ni", "4i", 0, 0, 0.3368], ["Ni", "4j", 0.5, 0, 0.1662], ["Pt", "4h", 0, 0.2527, 0.5], ["Pt", "8l", 0, 0.2499, 0.1674]], "relaxed_in": "r²SCAN", "starting_structure": "a calculated one from the Alexandria database"}, "values": {"anisotropy_constant_MJ_per_m3": 0.78, "anisotropy_energy_meV_per_magnetic_atom": 0.13, "easy_axis": "b", "hard_axis": "c", "direction_is_clear_of_the_k_point_error": true, "anisotropy_field_T": 2.6, "magnetic_hardness_parameter": 1.33, "bound_on_the_energy_product_kJ_per_m3": 110, "spin_magnetisation_T": 0.74, "orbital_moments_μB": {"spins along b": {"Fe": 0.076, "Ni1": 0.084, "Ni2": 0.06, "Ni3": 0.033, "Pt1": 0.087, "Pt2": 0.087}, "spins along a": {"Fe": 0.074, "Ni1": 0.029, "Ni2": 0.023, "Ni3": 0.013, "Pt1": 0.111, "Pt2": 0.104}}}, "ground_state": {"method": "r²SCAN", "program": "dft", "energy_above_hull_meV_per_atom": 3, "magnetic_order": "ferromagnetic"}, "notes_on_the_results": {"notes": ["Spin–orbit coupling is added to the collinear state by second variation. In r²SCAN the spin moments within atomic spheres are Fe 3.41, Ni1 1.01, Ni2 0.99, Ni3 0.97, Pt1 0.39, Pt2 0.39 μB. The magnetic atoms are taken to be those of Fe, Ni1, Ni2 and Ni3.", "The easiest direction is b. Spins along a cost 0.129 meV per magnetic atom more, and along c, the hardest, 0.286. The barrier between the first two is K = 0.78 MJ/m³, to within about 0.25 from the k-points and how they are summed.", "In meV per magnetic atom, the energy along a less that along b is made of +0.216 from spin–orbit coupling in second variation with smearing, −0.081 from removing the smearing and −0.006 from the dipolar fields between the atoms (without a sample's shape). Half the change in each element's spin–orbit energy is Fe −0.078, Ni +0.348, Pt −0.025. That splits what two elements cause together equally between them, and would add up to the first part if second order were exact.", "Orbital moments are means over a site's atoms, projected on orthogonalised (Löwdin) atomic orbitals, in second variation, and positive where parallel to the atom's spin.", "The dipolar part is summed over the spin density of the run without spin–orbit coupling. It leaves out each atom's field on itself, taking an atom to be all the points that lie nearest to it.", "In its projected form, r²SCAN sees the spin density only along the direction that is being tested, so a tilt of the spins away from that direction has no exchange field.", "By the DFT code's own check, the state without spin–orbit coupling may be unstable. No lower one was sought, and it could have another anisotropy.", "The finest k-mesh has 10,125 points. The directions' energies are summed on it by tetrahedra, which have no smearing but converge more slowly with the k-mesh. The density, the spin and orbital moments and the elements' shares have a Gaussian smearing of 0.1 eV. The PAW data and the cutoff, of 627 eV, are the defaults of the DFT code."]}, "run_times": {"this_property": ["r²SCAN single point (12 atoms, 375 k-points, spin-polarised): 60 s on 8 vCPUs (Intel Xeon).", "NumPy and SciPy, dipolar sum over the spin density: 7 s on 8 vCPUs (Intel Xeon).", "r²SCAN single point with force-theorem magnetic anisotropy, continued from the converged state, 2 runs (12 atoms, 375 k-points, spin-polarised): 8.1 min (3,000-point k-mesh for the non-self-consistent bands) and 17 min (10,125-point k-mesh for the non-self-consistent bands) on 8 vCPUs (Intel Xeon).", "Together these used 3.5 vCPU-hours."]}}